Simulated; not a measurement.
{"formula": "MgSc2Se4", "space_group": "Fd-3m", "property": "dielectric response", "method": {"name": "r²SCAN perturbation theory, at 0 K", "program": "dft", "known_error": "In our tests against measurements, in r²SCAN, electronic permittivities over 5, in transition metals' compounds, were typically 16% too high (12 crystals), and static ones under 20 in those compounds were 13% off (10, mostly measured at room temperature)."}, "notes": ["The indices and the reflectance, at normal incidence, hold well below the gap and above the vibrations, and the polarisability is by Clausius and Mossotti's relation.", "Tensors have x along a and y in the plane of a and b, and a Born tensor is that of the atom at its site's listed position, with a row for each direction of the field.", "The listed frequencies are harmonic, at Γ and transverse, with each degenerate set given once. Stability away from Γ wasn't calculated.", "The remaining notes are on the crystal's structure and ground state.", "The gap in r²SCAN is typically 20 to 30% too narrow, by our tests."], "caution": "The crystal's structure or ground state is in some doubt; see the notes after the results.", "structure": {"origin_choice": 2, "cell": {"a": 11.176}, "sites": [["Mg", "8a", 0.125, 0.125, 0.125], ["Sc", "16d", 0.5, 0.5, 0.5], ["Se", "32e", 0.2575, 0.2575, 0.2575]], "relaxed_in": "r²SCAN", "starting_structure": "a calculated one from the Materials Project"}, "values": {"static_permittivity": 14.6, "electronic_permittivity": 6.61, "ionic_permittivity": 8.02, "refractive_index": 2.57, "principal_refractive_indices": [2.571, 2.571, 2.571], "birefringence": 0.0, "reflectance_below_the_gap": 0.194, "electronic_polarisability_Å3_per_formula_unit": 27.1, "static_permittivity_tensor": [[14.6, 0, 0], [0, 14.6, 0], [0, 0, 14.6]], "electronic_permittivity_tensor": [[6.61, 0, 0], [0, 6.61, 0], [0, 0, 6.61]], "born_charges_e": [{"site": "Mg", "mean": 2.44}, {"site": "Sc", "mean": 3.57, "tensor": [[3.57, 0.89, 0.89], [0.89, 3.57, 0.89], [0.89, 0.89, 3.57]]}, {"site": "Se", "mean": -2.39, "tensor": [[-2.39, 0.02, 0.02], [0.02, -2.39, 0.02], [0.02, 0.02, -2.39]]}], "infrared_active_frequencies_cm-1": [90, 187, 261, 290], "permittivity_that_each_adds": [0.32, 5.94, 1.75, 0.0], "other_optical_frequencies_cm-1": [70, 108, 120, 125, 128, 165, 184, 186, 191, 214, 274, 298], "highest_polar_longitudinal_frequency_cm-1": 320}, "ground_state": {"method": "r²SCAN", "program": "dft", "energy_above_hull_meV_per_atom": 0, "magnetic_order": "none"}, "notes_on_the_results": {"notes": ["Of the 8.02 that the ions add to the mean permittivity, 5.94 comes from the vibration at 187 cm⁻¹ (kinetic energy 79% Sc and 21% Se) and 1.75 from that at 261 cm⁻¹ (58% Mg and 33% Se). The lowest vibration that adds 0.1 or more is at 90 cm⁻¹ (70% Se, 15% Sc and 15% Mg), and adds 0.32. The polar vibrations' mean frequency, weighted by what each adds and taken over inverse squares, is 185 cm⁻¹.", "The lowest optical vibration's kinetic energy is 70% Se and 30% Sc, and the highest one's 91% Sc.", "The structure's symmetry forbids piezoelectricity.", "The remaining notes are on the crystal's structure and ground state.", "Learned potentials relaxed some other structures of this formula and put them higher, and DFT didn't calculate them, so one may still be lower."]}, "run_times": {"this_property": ["r²SCAN DFPT Γ-point phonons, permittivity and Born charges with their ground state (14 atoms, 4×4×4 k-mesh, 6×6×6 k-mesh for the field's response in a reduced basis): 8.0 min on 16 vCPUs (Intel Xeon)."]}}